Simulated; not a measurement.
{"formula": "Ba2ScMoO6", "space_group": "I4/mmm", "property": "effective masses", "method": {"name": "r²SCAN+U without spin–orbit coupling or phonons, as the bare bands' conductivity masses, averaged over each edge's carriers at 300 K", "program": "The DFT code and BoltzTraP2 26.3.1"}, "notes": ["A carrier's mass is the harmonic mean over directions.", "The distance to the next band is the least at one k-point, among the states within 0.1 eV of the edge.", "The masses are averaged over magnetic domains.", "The moments are held in their order, which a real crystal may have lost at 300 K. Another order, even of nearly the same energy, can halve or double a heavy mass.", "These masses can depend strongly on the U, and with the same U two codes differed by a quarter in one of our tests. Real carriers in such a crystal may hop as small polarons, which are left out.", "The remaining notes are on the crystal's structure and ground state.", "The gap in r²SCAN+U may be too narrow, but a U on Mo or W can also open a gap in a crystal that is really a metal.", "r²SCAN+U can choose the wrong magnetic order, or give one to a crystal that really has none.", "A U can give moments to a compound with one d electron that really has none, as it does the metal SrVO₃, and VO₂, whose ions really pair."], "caution": "Some of these results are doubtful; see the notes after them.", "values": {"electron_mass_mₑ": 0.84, "electron_masses_by_direction_mₑ": {"in the ab plane": 1.1, "along c": 0.56}, "electron_density_of_states_mass_mₑ": 1.9, "effective_density_of_conduction_states_at_300_K_per_cm3": 6.6e+19, "distance_to_the_next_conduction_band_of_its_spin_eV": 0.17, "hole_mass_mₑ": 3.5, "hole_masses_by_direction_mₑ": {"in the ab plane": 2.6, "along c": 11}, "hole_density_of_states_mass_mₑ": 3.9, "effective_density_of_valence_states_at_300_K_per_cm3": 1.9e+20, "distance_to_the_next_valence_band_of_its_spin_eV": 1.51}, "structure": {"cell": {"a": 5.835, "c": 8.094}, "sites": [["Ba", "4d", 0, 0.5, 0.25], ["Sc", "2a", 0, 0, 0], ["Mo", "2b", 0, 0, 0.5], ["O", "4e", 0, 0, 0.264], ["O", "8h", 0.2548, 0.2548, 0]], "relaxed_in": "r²SCAN+U (U = 2.7 eV on Mo)", "starting_structure": "a calculated one from the Alexandria database"}, "ground_state": {"method": "r²SCAN+U", "program": "dft", "energy_above_hull_meV_per_atom": 0, "magnetic_order": "antiferromagnetic"}, "notes_on_the_results": {"notes": ["The magnetic cell is twice as large as the crystal's primitive cell. That folds the bands, so the next band can be the same one, brought from another wavevector."], "on_the_method": {"known_error": "We have no test on magnets or on bands as narrow as its holes', whose masses depend strongly on the functional and the U, and whose real carriers often hop as small polarons."}}, "run_times": {"this_property": ["r²SCAN+U single point with band energies, 6 runs (20 atoms, 192 k-points, spin-polarised): from 19 s (bands at 6 k-points) to 74 s (bands at 249 k-points) on 16 vCPUs (AMD EPYC), summing to 4.9 min.", "BoltzTraP2, band interpolation and Boltzmann transport (20 atoms, 8 bands, 514 irreducible k-points): 18 s on 4 vCPUs (AMD EPYC).", "Together these used 79 vCPU-minutes."]}}